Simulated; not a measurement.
{"formula": "Y4W2Zn3C3", "space_group": "C2/c", "property": "orbital make-up of the electronic states", "method": {"name": "r²SCAN, with Löwdin's projections of the states", "program": "our DFT code", "known_error": "In our tests on 61 crystals, our DFT code and VASP agreed within 0.05 eV on a centre and 1 point on a share nine times in ten, but another choice of orbitals often changes a share by 10 to 60% of itself, and typically moves a centre by 0.1 eV, or by 0.3 for an early metal's d and 0.7 for a metal's p."}, "notes": ["Our DFT code projects the states on free atoms' orbitals, made orthogonal by Löwdin's method, and our own script averages over energy, so counts and shares are approximate.", "A shell's centre is the mean energy of the middle 80% of its filled states, over all its element's atoms, and its marks are the means around their 10% and 90% points. Its count includes its share of the bonds, so a formally empty shell has one too.", "In our tests against measurement (in arXiv:1505.05245 and arXiv:2007.11150), r²SCAN put the d states of Zn and Cd 1.6 to 3.2 eV too high.", "Energies are from the Fermi level, and states are counted down to −17 eV. A shell may have gaps between its marks, so its centre is a mean and needn't be a level. Weight in a distant band can pull a mark far out, and the centre too.", "Densities of states are of both spins, and are converged to about 5%, except beside narrow peaks and in dips. Those at the Fermi level are averaged over about 0.1 eV, so beside a steep edge they take in its tail.", "The rest of the states lies in shells that aren't named, such as most elements' outer s, or in no orbital, as between the atoms. Most metals' empty p shells aren't projected on, so their neighbours' counts and shares take in part of that weight.", "The d shell of Y is wide enough to take in part of the neighbours' states, so its weight in the filled states and at the Fermi level can be too high.", "These states are calculated without spin–orbit coupling, which would split W 5d."], "values": {"filled_shells": {"Y 4d": {"electrons_per_atom": 2.2, "centre_eV": -2.26, "lower_mark_eV": null, "upper_mark_eV": -0.4}, "W 5d": {"electrons_per_atom": 4.9, "centre_eV": -2.93, "lower_mark_eV": null, "upper_mark_eV": -0.6}, "Zn 3d": {"electrons_per_atom": 9.9, "centre_eV": -7.2, "lower_mark_eV": -7.7, "upper_mark_eV": -6.9}, "C 2p": {"electrons_per_atom": 3.3, "centre_eV": -3.56, "lower_mark_eV": -4.9, "upper_mark_eV": -1.9}}, "states_at_the_fermi_level_per_eV_per_atom": 0.45, "mean_states_per_eV_per_atom_in_ranges_from_the_fermi_level": {"−1.5 to 0 eV": 0.59, "−0.3 to 0 eV": 0.45, "0 to 0.3 eV": 0.41, "0 to 1.5 eV": 0.36}, "shares_at_the_fermi_level_percent": {"Y 4d": 43, "W 5d": 26, "C 2p": 11, "Zn 3d": 1, "the rest": 19}, "states_at_the_fermi_level_per_eV_per_atom_of_its_element": {"Y 4d": 0.58, "W 5d": 0.7, "Zn 3d": 0.011, "C 2p": 0.2}}, "structure": {"cell": {"a": 10.21, "b": 5.945, "c": 14.229, "beta": 105.64}, "sites": [["Y", "8f", 0.1229, 0.0662, 0.1069], ["Y", "8f", 0.202, 0.0936, 0.393], ["W", "8f", 0.0674, 0.4077, 0.9331], ["Zn", "4e", 0, 0.8199, 0.25], ["Zn", "8f", 0.1181, 0.4641, 0.2453], ["C", "4c", 0.25, 0.25, 0], ["C", "8f", 0.0724, 0.2803, 0.4996]], "relaxed_in": "r²SCAN", "starting_structure": "a calculated one from the Open Quantum Materials Database"}, "ground_state": {"method": "r²SCAN", "program": "our DFT code", "energy_above_hull_meV_per_atom": 51, "magnetic_order": "none"}, "notes_on_the_results": {"notes": ["Part of Y 4d lies far down, among the s bands, which pull its lower mark down to −7.3 eV, so that isn't given as a value.", "Part of W 5d lies far down, among the s bands, which pull its lower mark down to −7.2 eV, so that isn't given as a value.", "Within 1.5 eV of the Fermi level the density of states, per eV and atom and averaged over about 0.1 eV, is highest (0.93) at −1.10 eV. It stays above half of that from −1.28 to −0.43 eV. Within 1.5 eV of the Fermi level it is lowest (0.17) at +1.35 eV."]}, "run_times": {"this_property": ["Our DFT code, r²SCAN single point with density of states (24 atoms, 7×7×7 k-mesh, 13×13×13 k-mesh for the density of states): 3.0 min on 16 vCPUs (AMD EPYC)."]}}